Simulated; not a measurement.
{"material": "amorphous Si₁₅Ge₆Se₅₄Te₂₅", "nominal_atomic_percent": {"Ge": 6.0, "Se": 54.0, "Si": 15.0, "Te": 25.0}, "how_its_cells_were_made": "A learned potential (a NEP) cooled 6 melts of about 100 atoms (starting temperature 1200 K) at 0.7 K/ps, under 0.3 GPa, and another, PET-MAD, annealed them. VASP, in r²SCAN+rVV10 without spin, then relaxed each glass's atoms and volume at 0 K. The melts were cooled under a load, which was chosen to bring six trial glasses near their measured densities. So fast a quench leaves more disorder than a real glass has, and the composition may really crystallise or unmix.", "cell": "Number 5 of 6. One cell's values scatter about the glass's.", "atoms_in_the_cell": {"Ge": 6, "Se": 54, "Si": 15, "Te": 25}, "structure": {"method": "A learned potential's quench, last relaxed in r²SCAN+rVV10 by our DFT code.", "cubic_cell_side_angstrom": 14.747, "positions_angstrom": {"Ge": [[12.0, 4.8, 12.58], [14.41, 14.64, 0.89], [13.78, 9.31, 4.41], [8.58, 3.34, 2.47], [11.17, 11.58, 5.87], [2.46, 10.68, 4.12]], "Se": [[5.41, 11.61, 1.18], [0.08, 7.72, 8.29], [12.52, 11.26, 3.96], [13.57, 4.47, 3.51], [6.19, 8.03, 0.02], [13.48, 14.49, 3.1], [3.96, 2.77, 11.11], [6.97, 3.86, 9.33], [10.41, 3.16, 13.37], [11.26, 6.48, 11.24], [6.93, 14.22, 5.88], [8.23, 12.01, 11.4], [11.11, 12.03, 14.08], [2.66, 5.31, 9.3], [8.31, 8.22, 11.99], [10.11, 2.45, 10.26], [8.87, 5.63, 1.8], [0.57, 0.88, 8.98], [3.4, 13.56, 10.78], [0.95, 9.79, 5.74], [8.57, 14.12, 2.89], [5.32, 1.08, 2.69], [1.04, 11.1, 9.68], [11.79, 0.89, 9.86], [13.63, 13.19, 12.21], [3.02, 6.59, 5.84], [1.3, 1.15, 12.74], [7.87, 2.85, 4.69], [14.54, 13.06, 6.29], [1.46, 1.26, 1.68], [13.45, 4.29, 9.18], [1.83, 12.56, 2.82], [4.75, 0.92, 8.02], [4.95, 10.22, 12.27], [4.44, 11.42, 5.19], [12.14, 12.39, 9.18], [8.93, 11.02, 5.18], [1.61, 7.91, 11.85], [10.83, 2.51, 2.45], [1.88, 0.79, 5.24], [13.15, 9.4, 11.22], [12.87, 1.15, 14.37], [3.23, 3.92, 14.58], [10.77, 13.9, 6.08], [3.66, 8.69, 8.86], [6.79, 0.38, 10.85], [4.42, 0.42, 14.05], [12.62, 5.85, 14.67], [6.02, 12.03, 8.69], [13.19, 1.93, 6.4], [5.17, 6.39, 11.56], [12.28, 7.77, 5.45], [2.67, 9.38, 0.22], [11.99, 10.43, 7.8]], "Si": [[13.37, 2.09, 8.67], [0.4, 8.96, 10.2], [0.2, 0.51, 6.77], [5.28, 14.02, 9.53], [0.58, 13.84, 4.28], [4.88, 9.92, 14.56], [3.31, 7.13, 10.53], [5.67, 2.05, 9.78], [7.11, 0.79, 4.01], [6.11, 8.26, 12.49], [13.75, 11.53, 10.64], [8.82, 13.29, 5.01], [2.29, 7.09, 7.93], [3.43, 0.72, 12.01], [2.58, 1.71, 14.54]], "Te": [[9.71, 13.63, 12.68], [6.85, 2.41, 0.78], [8.78, 2.64, 8.02], [3.12, 4.01, 3.11], [11.3, 8.91, 1.74], [8.7, 8.85, 9.54], [10.86, 0.38, 1.06], [8.76, 7.26, 4.47], [11.11, 7.81, 13.89], [7.24, 12.77, 14.44], [14.11, 8.82, 1.89], [3.01, 8.6, 2.6], [0.86, 5.09, 14.44], [13.77, 5.7, 5.72], [0.87, 5.66, 2.48], [0.21, 12.39, 14.34], [2.4, 4.03, 5.75], [7.37, 6.13, 6.58], [8.48, 4.63, 14.07], [9.34, 6.38, 8.48], [14.15, 3.72, 11.57], [6.31, 8.13, 3.45], [5.38, 9.15, 5.85], [8.54, 12.43, 8.86], [9.24, 11.11, 0.91]]}}, "density": {"method": "The volume that VASP's r²SCAN+rVV10 gave after the learned potential's quench.", "known_error": "It was about 4% under the measured density in 32 chalcogenide glasses and films.", "g_per_cm3": 4.3}, "thermal_conductivity": {"method": "Calculated by the harmonic theory of Allen and Feldman, in r²SCAN+rVV10 without spin, by our plane-wave PAW DFT code. That relaxed the cell's atoms again at its volume, to 0.003 eV/Å, and found its force constants by perturbation theory, at 300 eV and Γ. They were interpolated to 4×4×4 wavevectors, with the long-ranged forces of the Born charges. A mode's diffusivity sums its couplings to the others by the heat flux, and we gave that sum's delta function a Gaussian's standard deviation of 0.39 meV, which is four spacings of the lower half of the modes. The modes have Bose–Einstein statistics, and the structure is frozen at every temperature. Anharmonicity, the long free paths of sound waves, any electrons' heat and a film's interfaces are left out.", "known_error": "It usually reads low, and it failed its check on changes. For about 35 chalcogenide glasses and films at room temperature, it gave a median of about 0.75 of the measured value, and 0.6 to 1.15 for eight in ten. Most bulk selenides read about 0.7, as did Ge₂Sb₂Te₅, the best-measured film, while one laboratory's films and two Te-rich glasses mostly read high. It followed the changes among bulk Ge–Ga–Se glasses, but among like tellurides it did worse than assuming none. Other temperatures are unchecked, and many such glasses soften or crystallise below 600 K.", "at_300_k_w_per_m_k": 0.119, "along_x_y_and_z_at_300_k_w_per_m_k": [0.109, 0.109, 0.14], "by_temperature_w_per_m_k": {"100 K": 0.11, "150 K": 0.115, "200 K": 0.117, "250 K": 0.118, "300 K": 0.119, "400 K": 0.12, "500 K": 0.12, "600 K": 0.12}}, "dielectric_response": {"method": "Perturbation theory in r²SCAN+rVV10 by our DFT code, on one shifted k-point, with the ions' part from the harmonic modes at Γ. One soft mode can dominate that part in a cell.", "known_error": "These weren't checked against measurements, and defect levels in a quenched cell's gap can inflate them. In 99 chalcogenide cells the electronic constant was a median 6% above that of a method in VASP, and the static one 9%. In this cell, the program warned that the k-points may be too few for this response.", "electronic_dielectric_constant": 7.62, "static_dielectric_constant": 11.5, "mean_born_charges_e": {"Ge": 2.34, "Se": -1.13, "Si": 2.43, "Te": 0.42}}, "run_times": ["r²SCAN+rVV10 relaxation, perturbation theory with a field and Allen–Feldman sums in our DFT code (100 atoms): 1,088 s on 16 vCPUs (AMD EPYC)."]}